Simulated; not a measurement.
{"formula": "Mn2CrTaO6", "space_group": "R3", "property": "magnetic ground state among collinear orders", "method": {"name": "r²SCAN+U (U = 1.7 eV on Mn and 1 eV on Cr)", "program": "dft", "known_error": "On oxides and halides with a U in our tests, it told rightly whether a magnet has a net moment or is an antiferromagnet in 158 of 184, missed measured ordered moments by 0.3 μB on average, and gave an order to 10 of 11 that really have none. Its competing phases and elements may have used one too. Put on one zero, their energies agreed within 0.13 meV per atom in nine of ten, but about one magnetic run in fifty ended in another state."}, "notes": ["The moments are spins alone, and a site's is that within a sphere whose radius is about 0.4 of its atom's shortest bond.", "A label such as Mn1 counts that element's sites, in the structure's order.", "The values with spin–orbit coupling rest on a further run, with no atom moved and the spins started along c. All the others leave it out.", "In our tests on oxides, the gap in r²SCAN with a U missed measured ones by 0.5 eV on average, and was about as often too wide as too narrow."], "caution": "Some of these results are doubtful; see the notes after them.", "structure": {"cell": {"a": 5.252, "c": 13.742}, "sites": [["Mn", "3a", 0, 0, 0], ["Mn", "3a", 0, 0, 0.493], ["Cr", "3a", 0, 0, 0.7157], ["Ta", "3a", 0, 0, 0.2176], ["O", "9b", 0.0571, 0.3426, 0.2915], ["O", "9b", 0.0588, 0.7135, 0.7915]], "relaxed_in": "r²SCAN+U (U = 1.7 eV on Mn and 1 eV on Cr)", "starting_structure": "a calculated one from the Alexandria database"}, "values": {"magnetic_order": "antiferromagnetic", "kind_of_order_is_decided_in_this_method": true, "net_moment_μB_per_formula_unit": 0.0, "site_moments_μB": {"Mn1": [4.16, -4.16], "Mn2": [4.13, -4.13], "Cr": [2.4, -2.4], "O2": [0.04, -0.04]}, "with_spin_orbit": {"sizes_of_spin_moments_μB": {"Mn": 4.15, "Cr": 2.4}}, "without_it_on_the_same_k_points": {"sizes_of_spin_moments_μB": {"Mn": 4.15, "Cr": 2.4}}, "list_of_orders": [{"order": "the ground state's order (spins opposed in none of the Cr–Mn2 pairs at 3.07 Å and all of the Cr–Mn1 pairs at 3.12 Å)", "energy_meV_per_magnetic_atom": -28}, {"order": "spins opposed in all of the Cr–Mn2 pairs at 3.07 Å and none of the Cr–Mn1 pairs at 3.12 Å", "energy_meV_per_magnetic_atom": -25}, {"order": "spins opposed in none of the Cr–Mn2 pairs at 3.07 Å and 2/3 of the Cr–Mn1 pairs at 3.12 Å", "energy_meV_per_magnetic_atom": -24}, {"order": "Cr opposed to Mn (spins opposed in all of the Cr–Mn2 pairs at 3.07 Å and all of the Cr–Mn1 pairs at 3.12 Å)", "energy_meV_per_magnetic_atom": -23}, {"order": "parallel spins", "energy_meV_per_magnetic_atom": 0}]}, "ground_state": {"method": "r²SCAN+U", "program": "dft", "energy_above_hull_meV_per_atom": 44}, "notes_on_the_results": {"notes": ["By their coarse meshes of k-points, the list's energies can be several meV off.", "Spins are parallel out to 3.06 Å, and opposed in all of the Cr–Mn1 pairs at 3.11 Å and in all of the Cr–Mn2 pairs at 3.39 Å.", "This is the lowest state found from 16 collinear starts. The list's distances and energies, per Mn or Cr atom, are from rougher runs with fewer k-points, on the structure relaxed from parallel spins. With the two compared states relaxed and with the full k-points, this state lies 30 meV per Mn or Cr atom below parallel spins. The list leaves out further states, from −24 up."]}}